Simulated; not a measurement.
{"formula": "WFe4Ge", "space_group": "Imma", "property": "altermagnetism and spin splitting", "method": {"name": "r²SCAN", "program": "dft", "known_error": "Its classing of a given order agreed with a second analysis for all 137 antiferromagnets in our tests, so it is as sure as the calculated order and structure."}, "notes": ["In the calculated order, spins are parallel out to 2.60 Å, and opposed in all of the Fe2–Fe2 pairs at 2.84 Å and in none of the Fe1–Fe1 pairs at 2.95 Å. An element's sites are numbered as they come in the structure. The real crystal's pattern can be another.", "The values leave out spin–orbit coupling.", "The remaining notes are on the crystal's structure and ground state.", "r²SCAN puts the magnetic metals Cr, Fe and Co too low in energy beside many of their compounds, so one that has been made can seem unstable, most of all where that element is among its competing phases.", "r²SCAN can give a metal moments that are too large, or that the real one lacks, and can choose the wrong order."], "caution": "The crystal's structure or ground state is in some doubt; see the notes after the results.", "values": {"is_altermagnet": false, "largest_spin_moment_within_a_sphere_μB": 2.61, "best_other_order_less_best_altermagnet_meV_per_magnetic_atom": -140}, "structure": {"cell": {"a": 4.184, "b": 8.535, "c": 8.524}, "sites": [["W", "4e", 0, 0.25, 0.1203], ["Fe", "8h", 0, 0.0752, 0.3721], ["Fe", "8h", 0, 0.0838, 0.873], ["Ge", "4e", 0, 0.25, 0.6085]], "relaxed_in": "r²SCAN", "starting_structure": "a calculated one from the Alexandria database"}, "ground_state": {"method": "r²SCAN", "program": "dft", "energy_above_hull_meV_per_atom": 103, "magnetic_order": "antiferromagnetic"}, "notes_on_the_results": {"notes": ["It isn't an altermagnet, since a translation takes one spin's atoms to the other's, which makes the two spins' bands the same at every k-point. Of the orders that were searched, the best altermagnet lies 140 meV per Fe higher. That compares the best order of each sort on the structure and k-points of the search's rougher runs, and so leaves out what each gains by relaxing.", "The remaining notes are on the crystal's structure and ground state.", "Against the structure on which the magnetic orders were first compared, the lowest one's relaxation strains the crystal by up to 1.7% and shifts atoms by up to 0.10 Å."]}}